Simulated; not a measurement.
{"formula": "Ba2CrO4", "space_group": "P2_1/c", "property": "magnetic ground state among collinear orders", "method": {"name": "r²SCAN+U (U = 1 eV on Cr)", "program": "dft", "known_error": "On oxides and halides with a U in our tests, it told rightly whether a magnet has a net moment or is an antiferromagnet in 158 of 184, missed measured ordered moments by 0.3 μB on average, and gave an order to 10 of 11 that really have none. Its competing phases and elements may have used one too. Put on one zero, their energies agreed within 0.13 meV per atom in nine of ten, but about one magnetic run in fifty ended in another state."}, "notes": ["The moments are spins alone, and a site's is that within a sphere whose radius is about 0.4 of its atom's shortest bond.", "In our tests on oxides, the gap in r²SCAN with a U missed measured ones by 0.5 eV on average, and was about as often too wide as too narrow.", "With a U, an order of the d orbitals can distort a crystal far more than it really does."], "caution": "Some of these results are doubtful; see the notes after them.", "structure": {"cell": {"a": 5.972, "b": 7.636, "c": 11.801, "beta": 117.61}, "sites": [["Ba", "4e", 0.0358, 0.0023, 0.3035], ["Ba", "4e", 0.3156, 0.1533, 0.0742], ["Cr", "4e", 0.3367, 0.7184, 0.0803], ["O", "4e", 0.1477, 0.678, 0.6404], ["O", "4e", 0.2198, 0.6847, 0.4246], ["O", "4e", 0.2992, 0.0089, 0.5758], ["O", "4e", 0.3451, 0.217, 0.8346]], "relaxed_in": "r²SCAN+U (U = 1 eV on Cr)", "starting_structure": "a measured one from the Crystallography Open Database"}, "values": {"magnetic_order": "ferrimagnetic", "kind_of_order_is_decided_in_this_method": false, "net_moment_μB_per_formula_unit": 1.0, "magnetisation_T": 0.098, "site_moments_μB": {"Cr": [1.48, -1.48]}, "list_of_orders": [{"order": "spins opposed in all of the Cr–Cr pairs at 4.75 Å, half at 5.26 Å and none at 5.90 Å", "energy_meV_per_magnetic_atom": -0.7}, {"order": "spins opposed in none of the Cr–Cr pairs at 4.75 Å, all at 5.26 Å and none at 5.90 Å", "energy_meV_per_magnetic_atom": -0.3}, {"order": "spins opposed in half of the Cr–Cr pairs at 4.75 Å, all at 5.26 Å and all at 5.90 Å", "energy_meV_per_magnetic_atom": -0.3}, {"order": "spins opposed in half of the Cr–Cr pairs at 4.75 Å, half at 5.26 Å and all at 5.90 Å", "energy_meV_per_magnetic_atom": -0.2}, {"order": "the ground state's order (spins opposed in half of the Cr–Cr pairs at 4.75 Å, half at 5.26 Å and none at 5.90 Å)", "energy_meV_per_magnetic_atom": -0.1}, {"order": "parallel spins", "energy_meV_per_magnetic_atom": 0}]}, "ground_state": {"method": "r²SCAN+U", "program": "dft", "energy_above_hull_meV_per_atom": 0}, "notes_on_the_results": {"notes": ["By their coarse meshes of k-points, the list's energies can be several meV off.", "The crystal's relaxation began in space group Pna2_1 with 28 atoms in the primitive cell, and didn't keep that symmetry.", "The magnetic order is undecided, since the lowest states are too close to rank with confidence. One of them has opposed spins and no net moment, and the values are for another. Spins are opposed in half of the Cr–Cr pairs at 4.69 Å and in half at 4.88 Å.", "This is the lowest state found from 11 collinear starts. The list's distances and energies, per Cr, are from rougher runs with fewer k-points, on the structure relaxed from parallel spins. With the two compared states relaxed and with the full k-points, this state lies 4.6 meV per Cr below parallel spins. The order that is lowest in the list was relaxed too, and ended clearly higher. In the rougher runs, an opposed order at −0.3 meV per Cr has a gap in r²SCAN+U that is 0.30 eV wider than parallel spins'. The list leaves out further states, from −0.1 up.", "The electrons with a U may settle in several states, and this is the lowest that a search found in this cell. The orbitals with a U have less symmetry than the starting structure, and the atoms were free to follow."]}}